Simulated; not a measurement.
{"formula": "BaYAgSe3", "space_group": "Cmcm", "property": "point defect", "of": {"defect": "Ag on Ba's site"}, "method": {"name": "r²SCAN+rVV10 supercell at one k-point, searched from several starting structures in PBEsol, corrected for its size, and set against HSE06's band edges", "program": "VASP 6.6.1, with our DFT code for the band edges and the permittivity, and pydefect 0.10.1 for the correction", "known_error": "This sort of defect wasn't checked systematically, but donors' levels deeper than 0.1 eV were 0.4 eV from measured ones on average, and anion vacancies' 0.6 eV; formation energies were 0.5 eV off for Schottky and Frenkel pairs, nearly all in halides, and a like calculation of neutral oxygen vacancies was 0.8 eV off."}, "notes": ["Charges from +1 to −3 were calculated, in a supercell of 48 atoms whose images lie 9.5 Å apart. There, at one mean-value k-point, away from Γ, VASP relaxed 13 defect structures with PBEsol, and then, with r²SCAN+rVV10, the best at each charge that the defect held. A relaxation stops, often at its first step in the second functional, once it is predicted to gain under 4 meV more in the first or 8 meV in the second, and that gain is counted. One that runs out of steps may have up to 50 meV left. The size correction (after Kumagai and Oba) uses a static permittivity of 12.8 to 16.5 by axis.", "Where Ag has a partly filled d or f shell, its levels are less sure, since r²SCAN misplaces such a shell.", "Only the nearest neighbours are listed, so longer bonds may be left out.", "The remaining notes are on the crystal's structure and ground state.", "r²SCAN+rVV10 puts Cu's and Ag's filled d levels too high, so such a compound's gap is typically 0.6 to 1.1 eV too narrow, and can close."], "structure": {"cell": {"a": 4.253, "b": 14.098, "c": 10.678}, "sites": [["Ag", "4c", 0, 0.4682, 0.25], ["Ba", "4c", 0, 0.7503, 0.25], ["Y", "4a", 0, 0, 0], ["Se", "4c", 0, 0.0787, 0.25], ["Se", "8f", 0, 0.3629, 0.0494]], "relaxed_in": "r²SCAN+rVV10", "starting_structure": "a measured one from the Crystallography Open Database"}, "values": {"host_band_gap_eV": 2.07, "stable_charges": [0, -1], "transition_levels": [{"charges": "0/-1", "above_valence_band_eV": 0.03, "below_conduction_band_eV": 2.04, "kind": "shallow acceptor"}], "formation_energy_with_fermi_level_at_valence_band_top_eV": {"0": 1.47, "-1": 1.5}, "formation_energy_with_fermi_level_in_mid_gap_eV": 0.47, "growth_for_these_energies": {"favours_the_defect": "most", "chemical_potentials_from_elements_at_0_K_eV": {"Ag": -0.16, "Ba": -5.11}, "in_equilibrium_with": ["solid BaY₂Se₄ from the Materials Project", "solid AgSe₂ (structure by analogy)", "solid Ag₂Se from the Materials Project"]}, "opposite_growth": {"chemical_potentials_from_elements_at_0_K_eV": {"Ag": 0.0, "Ba": -4.05}, "in_equilibrium_with": ["elemental Ag", "solid BaSe from the Materials Project", "solid BaY₂Se₄ from the Materials Project"], "adds_to_formation_energy_eV": 0.9}}, "ground_state": {"method": "r²SCAN+rVV10", "program": "our DFT code", "energy_above_hull_meV_per_atom": 0, "magnetic_order": "none"}, "notes_on_the_results": {"notes": ["Aligned by the mean electrostatic potential, HSE06's valence-band top lies 0.32 eV below r²SCAN+rVV10's, and its conduction-band bottom 0.15 eV above r²SCAN+rVV10's, whose gap is 1.60 eV with the supercell's settings. Unless it is said below, a deep level stays put while those edges move, so its depth changes by that edge's shift.", "The level (0/−1) is shallow: no deeper state of its hole was found by a search that began in PBEsol, and a hydrogen-like model with a calculated band mass of 0.52 free-electron masses binds it by roughly 0.031 eV.", "At a charge of −1, it has 4 Se at 2.68 to 3.59 Å and 1 Ag at 3.03 Å, where Ba had 8 Se at 3.22 to 3.57 Å and 2 Ag at 3.74 Å (of which 1 Ag is now 4.32 Å away and 4 Se are now 3.96 to 4.23 Å away), and lies 1.0 Å off the site.", "With the Fermi level less than 0.57 eV below the conduction-band bottom its energy is below zero, so it would form until it had pushed the Fermi level back."]}, "run_times": {"this_property": ["Our DFT code, r²SCAN single point, 2 runs (12 atoms): 15 s (48 k-points) and 25 s (144 k-points) on 4 vCPUs (AMD EPYC).", "Our DFT code, r²SCAN single point with band energies (12 atoms, 48 k-points, bands at 52 k-points): 10 s on 16 vCPUs (AMD EPYC).", "Our DFT code, r²SCAN single point with band energies, 2 runs (12 atoms): 11 s (48 k-points, bands at 8 k-points) and 13 s (81 k-points, bands at 4 k-points) on 4 vCPUs (AMD EPYC).", "Our DFT code, HSE06 single point (12 atoms, 48 k-points): 1.8 min on 16 vCPUs (AMD EPYC).", "Our DFT code, r²SCAN DFPT Γ-point phonons, permittivity and Born charges with their ground state (12 atoms, 81 k-points, further k-points of its own for the field's response): 76 s on 16 vCPUs (AMD EPYC).", "pydefect, finite-size charge corrections, 14 runs: 2 to 3 s each on 4 vCPUs, summing to 32 s.", "Its runs, timed or not, include those on the perfect crystal, and any on an element, but not those behind its hull of competing phases."]}}